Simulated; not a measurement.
{"formula": "C12H12N10O10S2Zn", "space_group": "P-1", "property": "relaxed structure and formation energy", "method": {"name": "r²SCAN+rVV10", "program": "dft", "known_error": "On molecular and organic crystals with hydrogen in our tests, none with a Hubbard U, it put 14 formation energies 0.1 eV per atom below their measured enthalpies, and made volumes 5% too small, on average. Its competing phases and elements may have used one too. Put on one zero, their energies agreed within 0.13 meV per atom in nine of ten, but about one magnetic run in fifty ended in another state."}, "notes": ["The hull is built from a list of measured and predicted phases of these elements, in the same method. Most of those were relaxed by a learned potential and then loosely by DFT, which in a few left the potential's cell as it was.", "The formation energy leaves out zero-point energy, which matters with so much hydrogen.", "An organic compound can lie far above the hull and still keep, since its bonds change only over high barriers.", "The groups are judged by their atoms' distances, and leave out bonds to metals.", "A label such as C1 counts that element's sites, in the structure's order.", "The formation energy is relative to hcp Zn, graphite, O₂ molecules, N₂ molecules, H₂ molecules and orthorhombic S₈.", "Our list of phases has no other structure of this formula, so none was compared.", "The gap in r²SCAN+rVV10 is typically 20 to 30% too narrow, by our tests."], "values": {"formation_energy_eV_per_atom": -0.23, "energy_above_hull_meV_per_atom": 444, "cohesive_energy_eV_per_atom": 4.59, "band_gap_eV": 3.74, "gap_is_direct": true, "least_direct_gap_eV": 3.74, "density_g_per_cm3": 1.95, "volume_Å3_per_atom": 10.62, "magnetic_order": "none", "covalent_groups_of_non_metals_per_formula_unit": {"C6H6N4O2S": 2, "NO3": 2}, "dimensions_of_bonding": 1, "is_polar": false, "nearest_neighbours_Å": {"C–H": 1.08, "O–N": 1.24, "C–N": 1.31, "O–S": 1.42, "Zn–N": 2.11}, "neighbours": {"Zn": "4 N (2 at 2.11 and 2 at 2.13 Å) and 2 O at 2.15 Å [ZnN₄O₂ octahedron, angles 86 to 94°]", "C1, C2, C3 and C6": "1 H at 1.08 Å, 1 C at 1.36 Å and 1 N at 1.38 to 1.39 Å (C–C–N 105 to 110°)", "C4 and C5": "1 H at 1.08 Å and 2 N at 1.31 to 1.37 Å (N–C–N 109 to 110°)", "O1": "1 N at 1.28 Å and 1 Zn at 2.15 Å (N–O–Zn 125°)", "O2 and O3": "1 N at 1.24 to 1.25 Å", "O4 and O5": "1 S at 1.42 Å", "N1 and N2": "2 C at 1.31 to 1.39 Å (107 to 108° apart) and 1 Zn at 2.11 to 2.13 Å", "N3 and N5": "2 C at 1.37 to 1.39 Å (108° apart) and 1 S at 1.67 Å", "N4": "3 O (1 at 1.24, 1 at 1.25 and 1 at 1.28 Å)", "H1, H2, H3, H4, H5 and H6": "1 C at 1.08 Å", "S": "2 O at 1.42 Å (124° apart) and 2 N at 1.67 Å"}, "lowest_mixture_of_other_formulas": [{"formula": "C3H3O3N3", "space_group": "C2/c", "share_of_atoms": 0.681, "formation_energy_eV_per_atom": -0.711, "structure_is_from": "the Materials Project"}, {"formula": "(NH4)2SO4", "space_group": "Pna2_1", "share_of_atoms": 0.16, "formation_energy_eV_per_atom": -0.92, "structure_is_from": "the Materials Project"}, {"formula": "C", "share_of_atoms": 0.085}, {"formula": "ZnS", "space_group": "F-43m", "share_of_atoms": 0.043, "formation_energy_eV_per_atom": -0.973, "structure_is_from": "the Materials Project"}, {"formula": "N2", "space_group": "P4_2/mnm", "share_of_atoms": 0.021, "formation_energy_eV_per_atom": -0.047, "structure_is_from": "the Materials Project"}, {"formula": "S", "share_of_atoms": 0.011}], "energy_above_that_mixture_meV_per_atom": 444}, "measured": ["The calculation began from the structure of COD 7220596 (doi:10.1039/C5CE00807G).", "Measured: volume 10.98 Å³/atom (293 K, diffraction)."], "structure": {"cell": {"a": 6.534, "b": 8.744, "c": 9.95, "alpha": 64.37, "beta": 77.02, "gamma": 82.52}, "sites": [["Zn", "1a", 0, 0, 0], ["C", "2i", 0.0341, 0.3672, 0.7294], ["C", "2i", 0.1604, 0.5018, 0.6577], ["C", "2i", 0.163, 1.0003, 0.6709], ["C", "2i", 0.2664, 0.7831, 0.8574], ["C", "2i", 0.2701, 0.3131, 0.8686], ["C", "2i", 0.2847, 0.9034, 0.6057], ["O", "2i", 0.2851, 0.9183, 0.0902], ["O", "2i", 0.3224, 0.0732, 0.2052], ["O", "2i", 0.3487, 0.7985, 0.3193], ["O", "2i", 0.3911, 0.3513, 0.4344], ["O", "2i", 0.4047, 0.4773, 0.1538], ["N", "2i", 0.1048, 0.2512, 0.859], ["N", "2i", 0.1526, 0.9243, 0.8263], ["N", "2i", 0.3106, 0.4666, 0.7474], ["N", "2i", 0.319, 0.9314, 0.2064], ["N", "2i", 0.352, 0.7649, 0.7263], ["H", "2i", 0.1042, 0.6551, 0.3008], ["H", "2i", 0.0844, 0.1208, 0.6159], ["H", "2i", 0.1649, 0.6148, 0.5534], ["H", "2i", 0.2956, 0.6934, 0.9674], ["H", "2i", 0.3303, 0.9152, 0.4904], ["H", "2i", 0.3626, 0.2546, 0.9567], ["S", "2i", 0.4985, 0.5971, 0.717]], "relaxed_in": "r²SCAN+rVV10", "before_relaxation": {"source": "a measured one from the Crystallography Open Database", "space_group": "P-1", "cell": {"a": 6.695, "b": 8.776, "c": 10.028, "alpha": 64.41, "beta": 76.36, "gamma": 82.37}, "sites": [["Zn", "1a", 0, 0, 0], ["C", "2i", 0.0386, 0.3688, 0.7296], ["C", "2i", 0.1621, 0.502, 0.6588], ["C", "2i", 0.1696, 0.9958, 0.6743], ["C", "2i", 0.2695, 0.7801, 0.8589], ["C", "2i", 0.2697, 0.3116, 0.8658], ["C", "2i", 0.2879, 0.8998, 0.6092], ["O", "2i", 0.2762, 0.9203, 0.0922], ["O", "2i", 0.3164, 0.0764, 0.2036], ["O", "2i", 0.3373, 0.8032, 0.3193], ["O", "2i", 0.3978, 0.3532, 0.4331], ["O", "2i", 0.4123, 0.4823, 0.1559], ["N", "2i", 0.1078, 0.2504, 0.8578], ["N", "2i", 0.1582, 0.9202, 0.8298], ["N", "2i", 0.3105, 0.4661, 0.7464], ["N", "2i", 0.3101, 0.9348, 0.2066], ["N", "2i", 0.3541, 0.7611, 0.7284], ["H", "2i", 0.0759, 0.6426, 0.3023], ["H", "2i", 0.1048, 0.0982, 0.6226], ["H", "2i", 0.1507, 0.5974, 0.5706], ["H", "2i", 0.2886, 0.7039, 0.9546], ["H", "2i", 0.3187, 0.9211, 0.5074], ["H", "2i", 0.3461, 0.2585, 0.9411], ["S", "2i", 0.4934, 0.5942, 0.7174]]}}, "notes_on_the_results": {"notes": ["DFT reaches this structure both by itself and after a learned potential has taken the relaxation's first steps. No distortion of lower symmetry was looked for, except any that an order of spins or orbitals brings, so the crystal may be unstable against one.", "The strongest bonds, judged by their lengths, form chains, and the shortest contact between those is O–H at 2.18 Å. Between atoms other than H it is O–O at 2.90 Å.", "The relaxed crystal is itself among the listed phases, and the Materials Project or the COD lists a sample in its space group.", "No moments survive from a start with parallel spins.", "The band gap is direct, at the zone-boundary point k = (0.5, 0, 0). The valence bands are as high at the zone-boundary point k = (0.5, 0.5, 0), to within 0.01 eV. Here k is in the reciprocal axes of the conventional cell."]}, "run_times": {"relaxation_and_ground_state": ["The learned potential PET-MAD, first guess at the structure, which DFT may not use (47 atoms): 41 s on 4 vCPUs (AMD EPYC).", "r²SCAN+rVV10 single point, 2 runs (47 atoms, 24 k-points, spin-polarised): 15 to 18 s each on 16 vCPUs (AMD EPYC).", "r²SCAN+rVV10 relaxation, 5 runs (47 atoms): from 11 s (24 k-points, 2 steps) to 36 s (24 k-points, 14 steps) on 16 vCPUs (AMD EPYC), summing to 1.8 min.", "r²SCAN+rVV10 single point with band energies, 3 runs (47 atoms, 24 k-points): from 14 s (bands at 30 k-points) to 21 s (bands at 86 k-points) on 16 vCPUs (AMD EPYC), summing to 53 s.", "Together these used 55 vCPU-minutes."]}}